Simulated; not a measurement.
{"formula": "C16H18Cl2N2O10Pd", "space_group": "P-1", "property": "band gap", "method": {"name": "HSE06, without phonons or spin–orbit coupling, but for the values that name the coupling", "program": "dft", "known_error": ""}, "notes": ["If this gap lies between the filled and the empty d levels of Pd, excitations within that shell can absorb light far below it.", "Coordinates of k are in the reciprocal axes of the conventional cell."], "structure": {"cell": {"a": 4.892, "b": 7.688, "c": 13.87, "alpha": 97.47, "beta": 99.86, "gamma": 99.15}, "sites": [["N", "2i", 0.0053, 0.1387, 0.8868], ["H", "2i", -0.0146, 0.0648, 0.4183], ["H", "2i", 0.0478, 0.3846, 0.664], ["H", "2i", 0.0899, 0.646, 0.561], ["H", "2i", -0.0014, 0.2916, 0.3214], ["H", "2i", 0.1403, 0.3933, 0.1091], ["H", "2i", 0.2622, 0.4197, 0.42], ["H", "2i", 0.3799, 0.0079, 0.1916], ["H", "2i", 0.394, 0.292, 0.9547], ["H", "2i", 0.4126, 0.1762, 0.5105], ["Pd", "1a", 0, 0, 0], ["C", "2i", 0.0333, 0.316, 0.7268], ["C", "2i", 0.0751, 0.3147, 0.4014], ["C", "2i", 0.1971, 0.8157, 0.2743], ["C", "2i", 0.2046, 0.9027, 0.1927], ["C", "2i", 0.2286, 0.2661, 0.8891], ["C", "2i", 0.2488, 0.3581, 0.8101], ["C", "2i", 0.4413, 0.8658, 0.3587], ["C", "2i", 0.5009, 0.4959, 0.8113], ["O", "2i", 0.1564, 0.1569, 0.4327], ["O", "2i", 0.3039, 0.486, 0.1065], ["O", "2i", 0.3412, 0.0385, 0.649], ["O", "2i", 0.4018, 0.7955, 0.4374], ["O", "2i", 0.4759, 0.4222, 0.2566], ["Cl", "2i", 0.2228, 0.8014, 0.9162]], "relaxed_in": "r²SCAN+rVV10", "starting_structure": "a measured one from the Crystallography Open Database"}, "values": {"band_gap_eV": 3.81, "gap_type": "direct", "valence_top_at": "Γ", "conduction_bottom_at": "Γ", "least_direct_gap_eV": 3.81, "band_gap_with_spin_orbit_eV": 3.78}, "ground_state": {"method": "r²SCAN+rVV10", "program": "dft", "energy_above_hull_meV_per_atom": 190, "band_gap_eV": 2.55, "magnetic_order": "none"}, "notes_on_the_results": {"notes": ["The valence bands are as high at the zone-boundary point k = (0, 0, 0.5), to within 0.01 eV.", "The gap with spin–orbit coupling is HSE06's, less the 0.03 eV that the coupling takes from the gap in r²SCAN on this structure.", "The remaining notes are on the crystal's structure and ground state.", "Its volume ends 6% smaller than in the measured structure from which it began. The calculation leaves out thermal and zero-point expansion."]}, "run_times": {"this_property": ["HSE06 single point with band energies (49 atoms, 24 k-points, bands at 7 k-points): 38 s on 32 vCPUs (AMD EPYC).", "r²SCAN single point, 2 runs (49 atoms): 8 s (24 k-points) and 22 s (96 k-points) on 16 vCPUs (AMD EPYC).", "r²SCAN single point with band energies, 2 runs (49 atoms, 24 k-points): 11 s (bands at 29 k-points) and 20 s (bands at 124 k-points) on 16 vCPUs (AMD EPYC).", "r²SCAN+SOC single point with band energies (49 atoms, 24 k-points, with a search for the band edges over many further k-points): 23 s on 16 vCPUs (AMD EPYC).", "Together these used 43 vCPU-minutes.", "Of these, the runs added for a study of the band edges with spin–orbit coupling (methods run: r²SCAN, r²SCAN+SOC) used 22 vCPU-minutes.", "A calculation may also rest on runs that weren't added for it."]}}